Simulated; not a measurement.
{"formula": "HfNiGa4", "space_group": "Cmcm", "property": "Bader charges", "method": {"name": "r²SCAN, with Bader's analysis of the density", "program": "our DFT code", "known_error": "In our tests on over 100 crystals, our DFT code's and VASP's mean charges of an element differed by 0.01 e in the median, and by about 0.3 e at most, in perchlorates, where our DFT code's match a calculation with all the electrons."}, "notes": ["Sites are numbered by element in the order of the structure's list, and are given only where an element's atoms differ by 0.05 e or more.", "A Bader charge is not an oxidation state: in a salt it's usually smaller, and in an alloy it also counts how the atoms share the space.", "Our own script averages the atoms' charges, and gives any maximum of the density on a bond between two like atoms of a non-metal or metalloid to those atoms.", "Electrons between the atoms, as in an electride, count as an atom's unless the density has a maximum there.", "The values leave out spin–orbit coupling."], "structure": {"cell": {"a": 3.911, "b": 14.631, "c": 6.512}, "sites": [["Hf", "4c", 0, 0.3811, 0.25], ["Ni", "4c", 0, 0.7251, 0.25], ["Ga", "4a", 0, 0, 0], ["Ga", "4c", 0, 0.5667, 0.25], ["Ga", "8f", 0, 0.1833, 0.0479]], "relaxed_in": "r²SCAN", "starting_structure": "a calculated one from the Alexandria database"}, "values": {"mean_charges_e": {"Hf": 1.51, "Ni": -0.78, "Ga": -0.18}, "charges_of_unlike_sites_e": {"Ga1": -0.33, "Ga2": -0.21, "Ga3": -0.09}, "mean_basin_volumes_Å3": {"Hf": 15.4, "Ni": 13.8, "Ga": 16.0}}, "ground_state": {"method": "r²SCAN", "program": "our DFT code", "energy_above_hull_meV_per_atom": 103, "magnetic_order": "none"}, "run_times": {"this_property": ["Our DFT code, r²SCAN single point with Bader charges (12 atoms, 480 k-points): 2.0 min on 4 vCPUs (Intel Xeon)."]}}